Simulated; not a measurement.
{"formula": "Sc4Cu2AuAl", "space_group": "R-3m", "property": "optical response and colour of a metal", "method": {"name": "r²SCAN", "program": "dft", "known_error": "In our tests on 21 metals, its reflectance near 633 nm missed the measured one by 4 percentage points in the median, but by 19 to 28 in copper, TiN and AuAl₂, and in an earlier test by 38 in VN."}, "notes": ["The spectrum is that of independent particles, without local fields or spin–orbit coupling. The free electrons' damping isn't calculated, but taken as 0.1 eV. The transitions between bands are smeared by 0.1 eV, and their lifetimes, which would smooth peaks and dips, are left out.", "A reflectance is a flat surface's at normal incidence, and the colour is that of its mirror reflection in daylight. They and ε are means over polarisations. The film is free-standing and has that mean ε, and the sunlight is AM1.5G. The sphere is far smaller than the wavelength, and a value for a range is a mean over photon energy.", "r²SCAN puts the filled d bands of Cu too high, so any transitions from them begin too low, in a true metal by some tenths of an eV.", "The lowest plasmon is taken as the first energy at which ε₁ rises through zero with an ε₂ under 2, or under 5 if that zero is sharp. The strongest peak of energy loss can lie far higher. Over 8 eV ε₁ often grazes zero, so the plasmon can be many eV wide, and another zero could have counted. Its energy hasn't been tested against measurement."], "structure": {"cell": {"a": 4.677, "c": 23.181}, "sites": [["Sc", "6c", 0, 0, 0.1224], ["Sc", "6c", 0, 0, 0.374], ["Cu", "6c", 0, 0, 0.2398], ["Au", "3a", 0, 0, 0], ["Al", "3b", 0, 0, 0.5]], "relaxed_in": "r²SCAN", "starting_structure": "a calculated one from the Alexandria database"}, "values": {"unscreened_plasma_energy_of_free_electrons_eV": 3.69, "least_unscreened_plasma_energy_over_polarisations_eV": 3.24, "polarisation_of_plasmon_and_onset": "across c", "lowest_plasmon_eV": 13.24, "interband_onset_eV": null, "reflectance_percent": {"450 nm": 42, "550 nm": 44, "633 nm": 47, "650 nm": 48}, "permittivity_at_633_nm": {"ε1": -0.2, "ε2": 13}, "interband_ε2": {"0.5 eV": 63, "0.75 eV": 33, "1 eV": 21, "1.25 eV": 16, "1.5 eV": 13, "2 eV": 13, "3 eV": 10, "5 eV": 9.0}, "plasmonic_quality_−ε1/ε2_at_633_nm": 0.02, "colour_CIELAB": {"L*": 73, "a*": 1, "b*": 3, "C*": 3}, "sunlight_absorbed_by_an_opaque_piece_percent": 46, "daylight_through_a_10_nm_film_percent": 35, "width_of_hyperbolic_range_eV": 0.0, "absorption_of_a_small_sphere_in_water_um2_per_um3": {"400 to 700 nm": 21, "700 to 1350 nm": 8.7}, "mean_interband_ε2_from_800_to_2500_nm": 26}, "ground_state": {"method": "r²SCAN", "program": "dft", "energy_above_hull_meV_per_atom": 43, "magnetic_order": "none"}, "notes_on_the_results": {"notes": ["The free electrons' plasma energy is 3.69 eV (3.9 across c and 3.2 along c). The plasmon is given for light polarised across c, where the crystal conducts best. That polarisation's ε₁ first rises through zero at 1.53 eV, but with an ε₂ of 12 that is too damped to count as a plasmon. The lowest zero that is sharp, or has little loss, is the plasmon at 13.24 eV.", "For light polarised across c, the ε₂ of the transitions between bands is already over 1 at 0.3 eV, the lowest energy that is looked at, so no onset is given. A clear window, in which it stays under 1 just above the plasmon, is looked for only where the plasmon lies under 5 eV.", "The absorption of a small sphere of it in water has no strong, clear peak between 0.5 and 5 eV, but rises to 51 μm² per μm³ by 5 eV. The sphere's plasmon needs ε₁ near −3.5 and a small ε₂.", "From 1.54 eV to 2.01 eV, ε₁ is negative for one polarisation and positive for another, and that is the widest of several such stretches. But to count as hyperbolic it has to be larger in size than ε₂ in both, and no such range is 0.05 eV wide. Within that stretch it comes nearest at 1.64 eV, where ε is 0.82 + 14i across c and −4.3 + 16i along c."]}, "run_times": {"this_property": ["r²SCAN single point with independent-particle optics (8 atoms, 500 k-points, 117 bands, k·p interpolation between the k-points): 85 s on 4 vCPUs (AMD EPYC)."]}}